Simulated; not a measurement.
{"compound": "Li2(C11H25N2Si)2", "formula": "C22H50Li2N4Si2", "g_per_mol": 440.7, "ligands_with_charges_guessed_from_their_bond_lengths": {"C11H25N2Si": "CC(C)[N-][Si](C)(C)CN1CCCCC1, bound by 2 N to 2 metal atoms"}, "crystal": "The start is a measured structure (at 193 K, Colquhoun and Strohmann, 2012, doi:10.1039/c1dt11550b; COD 7017855). As it's used here, it's in C2/c and is made of molecules, with 2 C22H50Li2N4Si2 in a primitive cell.", "method": "Plane-wave PAW DFT in VASP 6.6.1, at 520 eV, without spin–orbit coupling. rev-vdW-DF2 relaxed the crystal, with its cell and in its starting symmetry unless a mode at Γ proved clearly unstable, and the free molecule. r²SCAN-D4, r²SCAN+rVV10 and, in all but the dearest crystals, PBE0-D4 are single points on those structures. The compound is taken to stay this crystal and to evaporate whole: melting, other crystal forms, the loss of a ligand and decomposition weren't calculated, so a value doesn't show that it can be sublimed. Each molecule is in a cube that keeps it over 9 Å from its images, with a dipole correction. The crystal's k-mesh is 2×2×1 for its energies, in a primitive cell of 8.2×11.7×15.5 Å, and repeats over at least 10.5 Å for its relaxation. PBE0's exact exchange is cut off at 7 Å in both phases. No other size of molecule was tried in the vapour. Its vibrations weren't calculated, so it has no vapour pressure, and the crystal's stability is untested.", "known_errors": ["In a check against measurements, rev-vdW-DF2 met our marks for enthalpies and temperatures, but missed our mark for changes between like compounds. They're mostly halides, carbonyls, cyclopentadienyls and β-diketonates, with no amide or alkoxide. Some vibrations, single points and gases' shapes were redone after its first scores.", "On 69 measured crystals the enthalpy's mean error was 13% in rev-vdW-DF2, 13% in r²SCAN-D4, 19% in r²SCAN+rVV10 and 11% in PBE0-D4, with biases of +8%, +3%, +17% and +3%. Part of that is the measurements', as two of one compound differ by 13% on average, in the 39 that have several. In rev-vdW-DF2 the change between 92 like pairs was off by 14 kJ/mol (81% of its mean size), with the right sign in 40 of the 53 changes of 10 kJ/mol or more.", "On 29, the kelvins at which a measured pressure is reached were off by 8%, 12%, 8% and 12%, in that order of methods, and the pressures by a mean 1.0, 1.6, 1.0 and 1.7 powers of ten. For the 16 metal-organics, hypothetical packings included, log10 of the calculated pressure over the measured one averaged +1.2, +1.9, +0.1 and +2.4, and 9 M(acac)3's entropies of sublimation were 12 to 20% too high, which r²SCAN+rVV10's high enthalpies offset.", "Hypothetical packings were off by 24% in 25 enthalpies and 15% in 6 temperatures, in rev-vdW-DF2. The worst temperature, ZrBr4's, was off by -44%.", "A second DFT program, our DFT code, repeated 44 early crystals' static energies on the same structures. It differed by a mean 1.5% in r²SCAN+rVV10, but was always lower in rev-vdW-DF2: by 4 to 7% for compounds with carbon, and by up to 18% for halides.", "In small crystals, 680 eV (six tested) or finer grids (five) moved the static energies by 0.6% at most. Another 3 Å on the least vacuum and the mesh's least repeat (eleven) moved them by up to 0.3%, or 2% in SbI3. A larger cell for the vibrations moved six crystals' entropies by up to 1.6%, and their lowest optical modes by up to 7%, but in 39 whose first cell had forces of over 0.04 eV/Å it moved the entropy by up to 6%, and in 17 of those a low mode by 10 to 58%. ", "For a random 30 early molecules of over 35 atoms, a longer search of the gas's shapes, from another seed, gained at most 0.6 kJ/mol (0.3% of the static energy). "], "spin": {"net_unpaired_electrons": "0", "about": "No other spin of the crystal's own molecule was calculated. The monomer's spin was chosen separately."}, "sublimation": [{"change": "Li2(C11H25N2Si)2, crystal → Li2(C11H25N2Si)2, gas", "static_energy_kJ_per_mol": {"rev-vdW-DF2": 155.9, "r²SCAN-D4": 138.6, "r²SCAN+rVV10": 162.2, "PBE0-D4": 126.7, "range": "35.5 kJ/mol, 24% of their mean size"}, "enthalpy_at_298_K_kJ_per_mol_guessed_as_2RT_less": {"rev-vdW-DF2": 150.9, "r²SCAN-D4": 133.7, "r²SCAN+rVV10": 157.3, "PBE0-D4": 121.7, "range": "35.6 kJ/mol, 25% of their mean size"}}, {"change": "1/2 Li2(C11H25N2Si)2, crystal → LiC11H25N2Si (the monomer), gas", "static_energy_kJ_per_mol": {"rev-vdW-DF2": 169.8, "r²SCAN-D4": 165.3, "r²SCAN+rVV10": 179.1, "PBE0-D4": 157.0, "range": "22.1 kJ/mol, 13% of their mean size"}, "enthalpy_at_298_K_kJ_per_mol_guessed_as_2RT_less": {"rev-vdW-DF2": 164.9, "r²SCAN-D4": 160.3, "r²SCAN+rVV10": 174.2, "PBE0-D4": 152.1, "range": "22.1 kJ/mol, 14% of their mean size"}}], "parts_of_the_first_static_energy_kJ_per_mol": {"parting_the_rigid_molecules_in_rev-vdW-DF2": 160.5, "their_relaxing_in_the_gas_in_rev-vdW-DF2": -4.6, "the_D4_term_of_r²SCAN-D4": 97.8, "the_D4_term_of_PBE0-D4": 153.2}, "in_rev-vdW-DF2": {"mean_bonds_Å": {"measured": {"Li to Li (bridged, and perhaps no bond)": 2.358, "Li–N": 2.064}, "relaxed_crystal": {"Li to Li (bridged, and perhaps no bond)": 2.353, "Li–N": 2.052}, "gas": {"Li to Li (bridged, and perhaps no bond)": 2.347, "Li–N": 2.054}}, "crystal": {"density_g_per_cm3": 1.092, "short_contacts_between_molecules_Å": {"H···H": 2.21, "C···H": 2.96, "C···C": 3.59}, "space_group": "C2/c", "hall_symbol": "-C 2yc", "cell_Å_and_degrees": [21.967, 8.187, 17.724, 90.0, 122.755, 90.0], "fractional_sites": "Si 0.9172 0.7340 0.5642; N 0.0682 0.6493 0.6759; N 0.9343 0.8751 0.6443; C 0.8602 0.0693 0.6707; C 0.9286 0.1690 0.6037; C 0.2212 0.6475 0.7319; C 0.1659 0.7650 0.6605; C 0.1970 0.5970 0.7949; C 0.0898 0.6937 0.6129; C 0.1201 0.5294 0.7417; C 0.8884 0.0227 0.6109; C 0.8310 0.6079 0.5135; C 0.9098 0.8249 0.4607; C 0.9942 0.5788 0.6250; Li 0.0435 0.8473 0.7306; H 0.8253 0.1788 0.6454; H 0.9056 0.0987 0.7399; H 0.3280 0.4692 0.6737; H 0.9750 0.2028 0.6709; H 0.8932 0.2771 0.5745; H 0.9501 0.1384 0.5619; H 0.2252 0.5373 0.6985; H 0.2756 0.7031 0.7697; H 0.1791 0.7916 0.6098; H 0.1670 0.8827 0.6916; H 0.1987 0.7033 0.8344; H 0.2336 0.5041 0.8435; H 0.0501 0.7813 0.5640; H 0.0869 0.5829 0.5744; H 0.1185 0.4154 0.7061; H 0.1019 0.4964 0.7867; H 0.8390 0.0031 0.5425; H 0.8273 0.5363 0.5635; H 0.8267 0.5219 0.4628; H 0.7831 0.6881 0.4789; H 0.8582 0.8920 0.4213; H 0.9097 0.7295 0.4166; H 0.9534 0.9119 0.4764; H 0.9854 0.5178 0.6742; H 0.9908 0.4795 0.5799"}, "gas": {"Li2(C11H25N2Si)2": {"search": "The learned potential OrbMol-v2 relaxed 24 shaken starts, with any groups turned, and no other isomer tried. DFT relaxed the shape that it has in the crystal's start, and the potential's lowest. They ended within 0.3 kJ/mol.", "ligand_atoms_at_bonding_distance": "Li has 3 N (×2)", "dipole_D": 0.96, "structure_Å": "Si 0.171 1.633 -2.254; Si -0.830 -1.948 1.815; N 0.860 -1.163 -2.351; N -2.371 0.440 1.343; N 0.699 1.542 -0.633; N 0.514 -0.962 1.442; C 0.765 3.195 1.228; C 2.877 2.578 0.013; C 2.045 -0.223 3.270; C 2.954 -1.415 1.253; C 2.700 -3.405 -2.850; C -3.692 2.930 2.188; C 3.186 -1.959 -2.739; C 1.386 -3.577 -2.084; C -2.682 2.200 3.075; C -3.436 2.596 0.717; C 2.091 -0.974 -3.142; C 0.363 -2.541 -2.534; C -2.654 0.705 2.767; C -3.402 1.087 0.507; C 1.357 2.760 -0.122; C 1.745 -1.275 2.191; C -1.461 2.539 -2.598; C 1.385 2.484 -3.446; C -0.903 -3.670 1.021; C -1.056 -2.327 3.665; C -0.173 -0.183 -2.765; C -2.342 -1.020 1.087; Li 1.160 -0.410 -0.395; Li -0.323 0.811 0.953; H 1.256 4.098 1.626; H 0.899 2.403 1.991; H -0.311 3.413 1.127; H 3.101 1.789 0.750; H 3.375 3.506 0.345; H 3.314 2.277 -0.952; H 1.189 -0.122 3.955; H 2.224 0.759 2.802; H 2.937 -0.485 3.865; H 2.789 -2.227 0.526; H 3.884 -1.639 1.803; H 3.136 -0.472 0.700; H 2.534 -3.653 -3.915; H 3.466 -4.103 -2.476; H -4.715 2.609 2.461; H -3.644 4.018 2.357; H 4.069 -1.791 -3.378; H 3.500 -1.749 -1.702; H 1.560 -3.462 -1.000; H 0.971 -4.587 -2.235; H -1.674 2.623 2.920; H -2.923 2.339 4.142; H -2.472 3.025 0.391; H -4.215 3.035 0.071; H 2.434 0.061 -3.001; H 1.856 -1.096 -4.227; H 0.108 -2.703 -3.608; H -0.573 -2.640 -1.962; H -1.883 0.203 3.369; H -3.634 0.245 3.041; H -4.400 0.649 0.746; H -3.185 0.842 -0.545; H 1.206 3.627 -0.807; H 1.666 -2.253 2.722; H -2.323 2.058 -2.112; H -1.670 2.592 -3.680; H -1.407 3.577 -2.226; H 2.437 2.203 -3.288; H 1.321 3.580 -3.333; H 1.126 2.255 -4.494; H -0.959 -3.628 -0.078; H -1.776 -4.241 1.381; H -0.003 -4.252 1.285; H -2.072 -2.708 3.863; H -0.886 -1.461 4.323; H -0.352 -3.116 3.979; H -1.118 -0.474 -2.266; H -0.374 -0.268 -3.859; H -2.294 -1.159 -0.010; H -3.301 -1.490 1.407"}, "LiC11H25N2Si (the monomer)": {"search": "The learned potential OrbMol-v2 relaxed 24 shaken starts, with its groups turned and its ligands swung about the metal. DFT relaxed the shape that it has in the crystal's start, and the potential's lowest. They ended within 0.3 kJ/mol.", "net_unpaired_electrons": 0, "ligand_atoms_at_bonding_distance": "Li has 2 N", "dipole_D": 5.52, "structure_Å": "Si -0.489 1.052 -1.243; N 0.923 1.270 -0.330; N -0.986 -0.835 0.903; C 2.795 2.706 0.340; C 3.033 1.175 -1.635; C -0.551 -3.391 2.283; C 0.347 -2.917 1.140; C -1.207 -2.191 2.970; C 2.051 2.041 -0.825; C -0.412 -1.996 0.189; C -1.914 -1.301 1.951; C -1.446 2.626 -1.688; C -0.344 0.108 -2.888; C -1.666 0.076 -0.059; Li 0.597 0.386 1.234; H 3.656 3.304 -0.002; H 3.175 1.928 1.028; H 2.114 3.362 0.904; H 3.421 0.363 -0.995; H 3.888 1.763 -2.011; H 2.528 0.710 -2.495; H -1.340 -4.048 1.874; H 0.020 -3.993 3.008; H 0.749 -3.771 0.572; H 1.222 -2.376 1.551; H -0.436 -1.597 3.498; H -1.931 -2.520 3.732; H 1.722 2.867 -1.501; H 0.255 -1.612 -0.597; H -1.231 -2.562 -0.312; H -2.754 -1.862 1.481; H -2.351 -0.415 2.439; H -1.662 3.226 -0.790; H -2.401 2.400 -2.191; H -0.859 3.257 -2.375; H 0.194 -0.849 -2.788; H 0.208 0.716 -3.625; H -1.337 -0.103 -3.320; H -2.213 0.828 0.539; H -2.441 -0.487 -0.628"}}}, "run_times": ["r²SCAN single point on a molecule, to choose its spin, in VASP (80 atoms): 52 s on 32 vCPUs (Intel Xeon).", "rev-vdW-DF2 relaxation of a crystal and its cell in VASP (160 atoms): 1,047 s on 16 vCPUs (Intel Xeon).", "single points on a crystal, up to r²SCAN+rVV10, in VASP (160 atoms): 1,085 s on 16 vCPUs (AMD EPYC).", "single points on a crystal, up to PBE0, in VASP (160 atoms): 3,892 s on 16 vCPUs (Intel Xeon).", "rev-vdW-DF2 single point on a molecule in its crystal's shape, in VASP (80 atoms): 140 s on 32 vCPUs (Intel Xeon).", "a search of a molecule's shapes, with the learned potential OrbMol-v2, 3 runs (40 to 80 atoms): 48 to 234 s each on 8 vCPUs (AMD EPYC, Intel Xeon).", "rev-vdW-DF2 relaxation of a molecule in VASP, 2 runs (80 atoms): 563 to 678 s each on 32 vCPUs (AMD EPYC, Intel Xeon).", "single points on a molecule, up to r²SCAN+rVV10, in VASP (80 atoms): 645 s on 32 vCPUs (Intel Xeon).", "single points on a molecule, up to PBE0, in VASP (80 atoms): 302 s on 32 vCPUs (AMD EPYC).", "r²SCAN single point on a molecule, to choose its spin, in VASP (40 atoms): 63 s on 16 vCPUs (Intel Xeon).", "rev-vdW-DF2 relaxation of a molecule in VASP, 2 runs (40 atoms): 441 to 1,805 s each on 16 vCPUs (AMD EPYC).", "single points on a molecule, up to r²SCAN+rVV10, in VASP (40 atoms): 451 s on 16 vCPUs (AMD EPYC).", "single points on a molecule, up to PBE0, in VASP (40 atoms): 272 s on 16 vCPUs (Intel Xeon)."]}